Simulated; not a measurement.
{"step": "Sc(N(CH3)2)3* → Sc(N(CH3)2)2* + N(CH3)2*", "covered_by": "N(CH3)2*, 7 in the cell, or 3.4 a nm²", "face": "Al₃Sc(111)", "about": "Part of a network of reactions for the thermal atomic layer deposition of Al3Sc on itself. The slab was cut from the crystal at rev-vdW-DF2's lattice (a = 4.094 Å), and is 7.3 Å thick, with its lowest 50% of atoms held and Al and Sc outermost. In rev-vdW-DF2 it had the lowest surface energy of 9 endings of 5 low-index faces that aren't polar, each in its smallest cell, at chemical potentials midway between those of the film's equilibria with its two neighbouring solids. In rev-vdW-DF2's tests of this slab with Cl, CO and an adatom, a finer k-mesh than the energies' moved an energy of adsorption by up to 0.03 eV (2.3%), a wider cell (where the site was the same) by 0.04 eV (2.8%), and more held layers by 0.11 eV (7.6%), where the percentages are of those energies' mean size.", "method": "Plane-wave PAW DFT in our DFT code. rev-vdW-DF2 made the structures and vibrations, from starts that learned potentials proposed, and r²SCAN+rVV10, optB88-vdW and RPBE are single points on those structures. optB88-vdW is close kin to rev-vdW-DF2, so their agreement shows little. RPBE has no dispersion, so it binds large fragments too weakly, to the slab and to each other. A star marks what is adsorbed. Energies are electronic, with no zero-point energy unless they say so. PET-MAD ran with D3 dispersion. The slab is Al84Sc28, with its lowest 56 atoms held, in a cell of 2.03 nm² by 27.5 Å, with a dipole correction. Its k-mesh is 2×2 shifted for structures and 2×2 shifted for energies, which are extrapolated from a Gaussian smearing of 0.2 eV. Each energy had a search for lower electronic states. rev-vdW-DF2's also tested for a magnet, and the other methods have spin only where it found one. In a bond or a structure the slab's atoms are marked (s) and the layer's (l), and z is from the slab's highest atom under the layer alone. Atoms count as bonded within 1.22 times the sum of their covalent radii plus 0.1 Å, and hollows of different stacking aren't told apart. Wavenumbers are with the slab held still, so by the reduced mass the stretch of a bond to one of its atoms is too low, by up to about half where that atom is much the lighter. The layer is held still too, so the stretch of a heavy atom's bond to one of its light atoms can be several times too low. The layer's copies are spectators, and whatever the equation names is added to them. Every structure has that same count, which stay whole on the slab but are arranged anew, and its energy is taken against the layer alone, as its own search arranged it, which needn't be the lowest way. What is added can squeeze the spectators into the rest of a small cell, which can cost more than on a wide face at this coverage. Only a metal atom that is added, bare or in a complex, may bond to spectators, and not if one of its ligands is their like. Any other bond to one counts as another species, and so as another step. Whether such a layer would form, or last at a process's temperature, isn't tested here. Each reactant and product is at its lowest found, in a cell of its own with the whole layer. But Sc(N(CH3)2)3* was sought by landing the free molecule, so a lower form may lie behind a barrier. A path may pass through such a form, and the values still count from the given one.", "the_layer_alone_in_rev-vdW-DF2": {"copies_by_their_bonds": {"N to 1 Al and 1 Sc": 7}}, "search": "The learned potential PET-MAD began 18 scans and 40 guesses with the bonds half made, tried tops in 80 further arrangements of the spectators, and refined the lowest. DFT tried 1 of its lowest paths, and a lower one may exist. Moves between sites, of the spectators too, are taken to be faster than the step.", "known_errors": ["Against 15 barriers of small molecules on Ru, Rh, Ir and NiAl, derived from measurements (three are those of functionals that match molecular beams, one of them RPBE), the mean absolute error was 0.41 eV (46% of the mean size) in rev-vdW-DF2, 0.50 (55%) in r²SCAN+rVV10, 0.35 (39%) in optB88-vdW and 0.16 (18%) in RPBE. On average rev-vdW-DF2 put the 7 from the gas 0.56 eV (77%) too low, the 5 splittings on the surface 0.29 eV (31%) too low and the 3 recombinations 0.28 eV (22%) too high. In rev-vdW-DF2, 29 differences between them of over 0.2 eV (0.87 on average) were 58% off, and 86% had the right sign. So rev-vdW-DF2 missed our pass mark (0.2 eV and 25%, with differences under 50% off and 85% right in sign). RPBE met it. Trends between faces are barely tested. No measured case had a halogen, a precursor or a large ligand, or was on Mo or a silicide.", "In all 26 whole reactions that were checked against tabulated enthalpies (of metal halides, carbonyls and RuO₄), all four methods put the way from the gaseous precursor to the film too far uphill, by a mean 1.6 to 1.9 eV a molecule (47% to 57% of the mean size). Their spread doesn't show this error, and how it's shared among the steps is unknown.", "That check is of clean faces. Among spectators only two values were checked, water's binding among O on Ru and CO's barrier to burning among O on Rh (with 0.44 of a layer, against the measured 0.5), and the mean absolute error was 0.18 eV (20% of the mean size) in rev-vdW-DF2, 0.33 (37%) in r²SCAN+rVV10, 0.18 (21%) in optB88-vdW and 0.27 (30%) in RPBE. These are too few for a pass.", "A lower arrangement may exist. A fragment that is no step's reactant has seldom had such a start.", "Of 161 random states and tops on covered faces, a search twice as long from another seed found one lower by over 0.1 eV for 29 (18%), by 1.12 eV at most, and only a higher one for 25. It found one for 1 of the 2 that had none.", "In 14 random cases with no spin in the narrower cells, VASP's r²SCAN+rVV10 gave the saddles' heights over their two ends within 0.008 eV of this program's on average (1.0% of their mean size), and 0.04 eV at worst."], "outcome": "The top is a saddle that was converged on DFT's forces, with a negative curvature along its mode. DFT relaxations from its two sides gave the structures before and after it. Those could stop at 0.05 eV/Å, so either may be a shelf and no true minimum.", "top_above_the_reactants_eV": {"covered": {"rev-vdW-DF2": 1.02, "r²SCAN+rVV10": 1.21, "optB88-vdW": 1.04}, "clean": {"rev-vdW-DF2": 0.74, "r²SCAN+rVV10": 0.74, "optB88-vdW": 0.82, "RPBE": 0.48}}, "top_above_the_free_molecule_eV": {"covered": {"rev-vdW-DF2": -0.14, "r²SCAN+rVV10": -0.2, "optB88-vdW": -0.4, "RPBE": 2.69, "range": "3.09 eV, 360% of their mean size (0.26 eV without RPBE)", "signs": "differ, but only by RPBE's"}, "clean": {"rev-vdW-DF2": -2.01, "r²SCAN+rVV10": -2.19, "optB88-vdW": -2.11, "RPBE": -0.27}}, "rise_of_the_top_from_the_clean_face_eV": {"rev-vdW-DF2": 1.87, "r²SCAN+rVV10": 1.99, "optB88-vdW": 1.71, "RPBE": 2.96, "range": "1.25 eV, 59% of their mean size (0.28 eV without RPBE)", "signs": "agree"}, "entrance": "PET-MAD pressed the molecule through the layer onto the slab and lifted it off in several ways, and DFT relaxed only the highest point of the lowest one or two, with the height of its centre held and springs that keep its bonds from stretching far, which can raise it. A point whose layer then moved by over 0.8 Å is passed over, so the easiest way in may be lower. It lay 5.5 Å from the slab, and at 0.79 eV against the free molecule in rev-vdW-DF2. It was still 1.4 Å above the layer there, so that energy probably comes from bending the molecule or rearranging the layer, which weren't told apart. It may be a real cost of getting ready to bind, or may be the search's. The layer moved by up to 0.6 Å in that relaxation, so a point further in may lie higher.", "rates": {"about": "By transition-state theory, at kT/h over the highest in free energy of the top and the two sides, with no tunnelling, diffusion or count of equivalent paths. Where two fragments meet, a constant is per site, and is to be multiplied by both coverages. The adsorbate's atoms vibrate harmonically on a rigid slab, with imaginary modes and those under 50 cm⁻¹ raised to that, which understates the entropy of what is loosely bound. They leave out the layer's own vibrations and the entropy of its arrangements. The products apart have no energy here, so no rise to them is counted.", "°C": [200, 300, 400], "forward": {"rev-vdW-DF2_zero_point_change_to_the_top_eV": 0.01, "rev-vdW-DF2_prefactor_over_the_top_at_300_°C_per_s": "6.1e+12", "log10_rate_constant_per_s": {"rev-vdW-DF2": [1.8, 3.7, 5.1], "r²SCAN+rVV10": [-0.3, 2.0, 3.6], "optB88-vdW": [1.5, 3.5, 4.9], "RPBE": [6.9, 8.0, 8.7], "range": [7.2, 6.0, 5.1], "range_without_RPBE": [2.1, 1.7, 1.5]}}, "from_the_gas": {"about": "Of an ideal gas that is trapped at every collision, and then either leaves or takes this step, on 15 sites a nm². It assumes a free way to where the path begins, which may be a ready hole in the layer, so the real chance may be orders of magnitude lower.", "collisions_per_site_and_s_at_10_Pa": [6100.0, 5500.0, 5100.0], "log10_chance_per_collision_if_the_way_in_is_free": {"rev-vdW-DF2": [-6.8, -6.9, -6.9], "r²SCAN+rVV10": [-6.2, -6.4, -6.5], "optB88-vdW": [-4.1, -4.6, -5.0], "RPBE": [-37.1, -31.9, -28.2], "range": [33.0, 27.3, 23.2], "range_without_RPBE": [2.7, 2.3, 1.9]}}}, "in_rev-vdW-DF2": {"apart": {"Sc(N(CH3)2)3*": "Sc to 3 Al and 2 Sc; N to 1 Sc (×2)"}, "along_the_path": {"before": {"eV_against_the_top_on_the_structures_mesh": -0.86, "parting_Sc1–N24_Å": 2.21, "bonded": "Sc to 3 Al and 1 Sc; N to 1 Al; N to 1 Sc"}, "top": {"eV_against_the_top_on_the_structures_mesh": 0.0, "parting_Sc1–N24_Å": 3.43, "bonded": "Sc to 3 Al and 1 Sc; N to 1 Al; N to 1 Sc"}, "after": {"eV_against_the_top_on_the_structures_mesh": -0.17, "parting_Sc1–N24_Å": 4.01, "bonded": "Sc to 3 Al and 1 Sc; N to 1 Al; N to 1 Al and 1 Sc"}}, "at_the_top": {"bonds_to_the_slab_Å": {"Sc1–Al(s)": [2.84, 2.86, 3.08], "Sc1–Sc(s)": [3.47], "N15–Al(s)": [2.01], "N24–Sc(s)": [2.15]}, "own_bonds_Å": {"Sc1–N6": 2.0, "C2–N6": 1.44, "Sc1–C7": 2.8, "N6–C7": 1.45, "Sc1–N15": 2.17, "C11–N15": 1.47, "N15–C16": 1.47, "C20–N24": 1.47, "N24–C25": 1.46}, "bader_charge_e": -0.52, "bader_charges_e": {"Sc1": 1.57, "C2": 0.36, "N6": -1.16, "C7": 0.33, "C11": 0.3, "N15": -1.36, "C16": 0.29, "C20": 0.29, "N24": -1.22, "C25": 0.32}, "work_function_eV": {"the_layer_alone": 3.23, "with_it": 3.33}, "wavenumbers_cm-1": "109i 43 63 81 91 99 115 124 137 144 148 166 184 191 199 205 231 246 254 269 272 281 289 306 318 332 430 465 504 524 893 900 921 1017 1029 1050 1058 1059 1062 1081 1104 1107 1118 1122 1160 1189 1198 1228 1366 1369 1374 1388 1392 1394 1407 1408 1418 1419 1421 1424 1430 1437 1441 1449 1451 1464 2810 2815 2829 2846 2860 2862 2871 2880 2884 2885 2915 2936 2941 2942 2961 2961 2971 2979", "to_the_nearest_spectators_Å": ["H23–H(l) 2.00", "H18–H(l) 2.10", "H26–H(l) 2.17"], "structure_Å": "Sc1 0.00 0.00 2.04; C2 -1.09 0.03 5.08; H3 -1.76 0.84 4.76; H4 -1.72 -0.79 5.48; H5 -0.48 0.41 5.93; N6 -0.26 -0.40 3.98; C7 0.69 -1.43 4.35; H8 1.29 -1.73 3.46; H9 0.20 -2.36 4.71; H10 1.40 -1.10 5.13; C11 2.72 1.07 2.84; H12 2.48 0.76 3.87; H13 3.16 0.20 2.31; H14 3.49 1.86 2.89; N15 1.53 1.53 2.12; C16 0.92 2.64 2.87; H17 0.62 2.31 3.89; H18 0.03 3.00 2.34; H19 1.62 3.49 2.98; C20 -2.15 -2.97 2.59; H21 -1.50 -2.42 3.29; H22 -1.54 -3.74 2.09; H23 -2.94 -3.46 3.18; N24 -2.72 -2.04 1.60; C25 -3.45 -1.02 2.36; H26 -4.02 -1.46 3.19; H27 -2.76 -0.26 2.80; H28 -4.16 -0.46 1.73; Sc(s) -1.66 -1.98 -0.27; Al(s) -1.18 0.87 -0.39; Al(s) 1.68 1.74 0.13; Al(s) 1.13 -1.21 -0.29; H(l) -3.84 -5.22 2.91; H(l) -1.99 3.07 2.93; H(l) -5.28 -3.00 2.31"}}, "notes": ["In RPBE the reactant lies above the free molecule at this structure, so barriers and rates from that state mean little there."], "doubts": ["Some of these results are doubtful; see the notes after them."], "notes_on_the_results": {"doubts": ["In rev-vdW-DF2 1 of 5 starts of Sc(N(CH3)2)3* didn't stay as they were. The lowest of those bonded to a spectator, or changed or pushed off one, 0.37 eV above the given state."]}, "run_times": ["a search for a fragment's layers with the learned potential PET-MAD (301 atoms): 11,003 s on 16 vCPUs (Intel Xeon).", "anneals by molecular dynamics, and relaxations with a learned potential, and not DFT (175 atoms): 106 s on one shared H100.", "relaxations with a learned potential, and not DFT (175 atoms): 2 s on one shared H100.", "rev-vdW-DF2 relaxation of a slab in our DFT code, 5 runs (175 atoms): 156 to 274 s each on 16 vCPUs (AMD EPYC, Intel Xeon).", "rev-vdW-DF2 single point on a slab in our DFT code, with a search for lower electronic states, 4 runs (175 to 203 atoms): 44 to 533 s each on 16 vCPUs (AMD EPYC, Intel Xeon).", "a search for a fragment's poses with the learned potential PET-MAD (140 atoms): 2,097 s on 16 vCPUs (AMD EPYC).", "a search for a step's saddles with the learned potential PET-MAD, 2 runs (140 to 203 atoms): 2,489 to 3,455 s each on 16 vCPUs (AMD EPYC, Intel Xeon).", "a search for a fragment's poses among spectators with the learned potential PET-MAD (203 atoms): 2,007 s on 16 vCPUs (AMD EPYC).", "rev-vdW-DF2 search for a saddle and its ends in our DFT code, with the learned potential PET-MAD choosing the steps (203 atoms): 879 s on 16 vCPUs (AMD EPYC).", "r²SCAN+rVV10 single point on a slab in our DFT code, with a search for lower electronic states, 2 runs (175 to 203 atoms): 118 to 136 s each on 16 vCPUs (AMD EPYC).", "optB88-vdW single point on a slab in our DFT code, with a search for lower electronic states, 2 runs (175 to 203 atoms): 45 to 204 s each on 16 vCPUs (AMD EPYC, Intel Xeon).", "RPBE single point on a slab in our DFT code, with a search for lower electronic states, 2 runs (175 to 203 atoms): 36 to 155 s each on 16 vCPUs (AMD EPYC, Intel Xeon).", "rev-vdW-DF2 force constants of an adsorbate by finite differences in our DFT code, 5 runs (203 atoms): 989 to 3,607 s each on 16 vCPUs (AMD EPYC, Intel Xeon)."]}